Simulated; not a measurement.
{"formula": "Ca2Ir2In3Ga", "space_group": "Cm", "property": "electric field gradients and quadrupole couplings", "method": {"name": "r²SCAN", "program": "dft", "known_error": "These runs use's own PAW data, which differ from the ground state's."}, "notes": ["The gradients are for atoms at rest. Vzz is the tensor's principal value of largest size. A coupling is the size of eQVzz/h, for the isotope's tabulated quadrupole moment Q (Stone, IAEA, INDC(NDS)-0833, 2021). A site's number counts its element's sites in the structure's order.", "Spin–orbit coupling is left out, which can move the gradients at and beside Ir and In. In our tests it moved some heavy elements' by next to nothing, and Bi's in Bi₂Se₃ by over half."], "caution": "Some of these results are doubtful; see the notes after them.", "structure": {"cell": {"a": 10.512, "b": 4.213, "c": 7.792, "beta": 90.77}, "sites": [["Ca", "2a", 0, 0, 0], ["Ca", "2a", 0.1322, 0, 0.5246], ["Ir", "2a", 0.2765, 0, 0.9885], ["Ir", "2a", 0.8431, 0, 0.5125], ["In", "2a", 0.4135, 0, 0.3022], ["In", "2a", 0.4241, 0, 0.7039], ["In", "2a", 0.708, 0, 0.2029], ["Ga", "2a", 0.7273, 0, 0.8094]], "relaxed_in": "r²SCAN", "starting_structure": "a calculated one from the Open Quantum Materials Database"}, "values": {"sites": {"Ca1": {"Vzz_1e21_V_per_m2": -3.64, "asymmetry": 0.85, "isotope": "43Ca", "quadrupole_coupling_size_MHz": 3.59, "highest_NQR_line_MHz": 0.711}, "Ca2": {"Vzz_1e21_V_per_m2": 3.49, "asymmetry": 1.0, "isotope": "43Ca", "quadrupole_coupling_size_MHz": 3.45, "highest_NQR_line_MHz": 0.659}, "Ir1": {"Vzz_1e21_V_per_m2": 9.31, "asymmetry": 0.62, "Vzz_axis": "along a", "isotope": "191Ir", "quadrupole_coupling_size_MHz": 184, "highest_NQR_line_MHz": 97.6}, "Ir2": {"Vzz_1e21_V_per_m2": -8.24, "asymmetry": 0.72, "Vzz_axis": "at 35° to its shortest bond (to Ga)", "isotope": "191Ir", "quadrupole_coupling_size_MHz": 163, "highest_NQR_line_MHz": 88.1}, "In1": {"Vzz_1e21_V_per_m2": 8.63, "asymmetry": 0.73, "isotope": "115In", "quadrupole_coupling_size_MHz": 161, "highest_NQR_line_MHz": 25.7}, "In2": {"Vzz_1e21_V_per_m2": 9.05, "asymmetry": 0.19, "isotope": "115In", "quadrupole_coupling_size_MHz": 169, "highest_NQR_line_MHz": 28.1}, "In3": {"Vzz_1e21_V_per_m2": 8.32, "asymmetry": 0.97, "isotope": "115In", "quadrupole_coupling_size_MHz": 155, "highest_NQR_line_MHz": 23.8}, "Ga": {"Vzz_1e21_V_per_m2": 8.03, "asymmetry": 0.01, "isotope": "69Ga", "quadrupole_coupling_size_MHz": 33.2, "highest_NQR_line_MHz": 16.6}}}, "ground_state": {"method": "r²SCAN", "program": "dft", "energy_above_hull_meV_per_atom": 28, "magnetic_order": "none"}, "notes_on_the_results": {"notes": ["By Löwdin's projections in the DFT code, Ir1's d orbitals hold 8.26 electrons, and dxy + dx²−y² − (dxz + dyz)/2 − dz² is −0.13, with z along the axis of Vzz; Ir2's d orbitals hold 8.28 electrons, and dxy + dx²−y² − (dxz + dyz)/2 − dz² is +0.10, with z along the axis of Vzz. These counts move charge from anions to cations, so they compare only between sites with like neighbours, and to about 0.03 electron. A positive imbalance makes Vzz more positive, but uneven p orbitals, which aren't counted, often outweigh it.", "The gradient at Ir1 and Ir2 is less sure than the known error says.", "At Ca1, Ca2, In1, In2, In3 and Ga, a coarser mesh of k-points may change the gradient by up to a quarter, or by 0.04 × 10²¹ V/m² where it is small.", "Where the asymmetry is near 1, Vzz's sign and axis say little."]}, "run_times": {"this_property": ["r²SCAN single point with electric field gradients (8 atoms, 2,240 k-points): 64 s on 16 vCPUs (Intel Xeon).", "r²SCAN single point with electric field gradients on a coarser k-mesh as a check (8 atoms, 1,080 k-points): 2.3 min on 4 vCPUs (Intel Xeon).", "r²SCAN single point (8 atoms, 540 k-points): 26 s on 16 vCPUs (AMD EPYC).", "Together these used 33 vCPU-minutes."]}}